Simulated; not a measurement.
{"formula": "Zr4SnN3", "space_group": "P6_3/mmc", "property": "relaxed structure and formation energy", "method": {"name": "r²SCAN", "program": "dft", "known_error": "On compounds other than oxides and halides in our tests, it missed measured formation enthalpies by 0.06 eV per atom and volumes by 1.6% on average. Its competing phases and elements may have used any of our builds. Put on one zero, their energies agreed within 0.13 meV per atom in nine of ten, but about one magnetic run in fifty ended in another state."}, "notes": ["A learned potential took the relaxation's first steps, and DFT finished it. No distortion of lower symmetry was looked for, except any that an order of spins or orbitals brings, so the crystal may be unstable against one.", "The values with spin–orbit coupling rest on a further run, with no atom moved. All the others leave it out.", "The hull is built from a list of measured and predicted phases of these elements, in the same method. Most of those were relaxed by a learned potential and then loosely by DFT, which in a few left the potential's cell as it was.", "In our tests the cohesive energies of 22 transition metals missed by 0.4 eV per atom on average, and a compound carries its elements' errors in proportion.", "The states at the Fermi level are averaged over about 0.1 eV.", "A label such as Zr1 counts that element's sites, in the structure's order.", "The formation energy is relative to ω-Zr (lower in r²SCAN than its usual form), grey Sn and N₂ molecules.", "Our list of phases has no other structure of this formula, so none was compared."], "values": {"formation_energy_eV_per_atom": -1.576, "energy_above_hull_meV_per_atom": 37, "cohesive_energy_eV_per_atom": 6.62, "band_gap_eV": 0.0, "states_at_fermi_level_per_eV_per_atom": 0.36, "unenhanced_sommerfeld_coefficient_mJ_per_K2_per_mol_of_atoms": 0.85, "density_g_per_cm3": 7.45, "volume_Å3_per_atom": 14.64, "magnetic_order": "none", "formation_energy_with_spin_orbit_eV_per_atom": -1.577, "band_gap_with_spin_orbit_eV": 0.0, "states_at_fermi_level_with_spin_orbit_per_eV_per_atom": 0.36, "dimensions_of_bonding": 3, "is_polar": false, "nearest_neighbours_Å": {"Zr–N": 2.26, "Zr–Sn": 3.08}, "neighbours": {"Zr1": "3 N at 2.29 Å, 3 Sn at 3.08 Å and 9 Zr (3 at 3.17 and 6 at 3.27 Å)", "Zr2": "6 N (3 at 2.26 and 3 at 2.33 Å) and 12 Zr (3 at 3.17, 6 at 3.27 and 3 at 3.31 Å) [ZrN₆ octahedron]", "Sn": "6 Zr at 3.08 Å and 6 Sn at 3.27 Å [anticuboctahedron]", "N1": "6 Zr at 2.33 Å", "N2": "6 Zr (3 at 2.26 and 3 at 2.29 Å)"}, "lowest_mixture_of_other_formulas": [{"formula": "ZrN", "space_group": "P6_3/mmc", "share_of_atoms": 0.75, "formation_energy_eV_per_atom": -1.953, "structure_is_from": "our own calculations"}, {"formula": "Zr5Sn4", "space_group": "P6_3/mcm", "share_of_atoms": 0.188, "formation_energy_eV_per_atom": -0.65, "structure_is_from": "the Materials Project"}, {"formula": "ZrSn2", "space_group": "Fddd", "share_of_atoms": 0.062, "formation_energy_eV_per_atom": -0.434, "structure_is_from": "the Materials Project"}], "energy_above_that_mixture_meV_per_atom": 37}, "structure": {"cell": {"a": 3.269, "c": 25.316}, "sites": [["Zr", "4e", 0, 0, 0.1541], ["Zr", "4f", "1/3", "2/3", 0.0536], ["Sn", "2c", "1/3", "2/3", 0.25], ["N", "2a", 0, 0, 0], ["N", "4f", "1/3", "2/3", 0.6029]], "relaxed_in": "r²SCAN", "before_relaxation": {"source": "a calculated one from the Open Quantum Materials Database", "space_group": "P6_3/mmc", "cell": {"a": 3.278, "c": 25.342}, "sites": [["Zr", "4e", 0, 0, 0.1544], ["Zr", "4f", "1/3", "2/3", 0.0535], ["Sn", "2c", "1/3", "2/3", 0.25], ["N", "2a", 0, 0, 0], ["N", "4f", "1/3", "2/3", 0.604]]}}, "notes_on_the_results": {"notes": ["Through its 3 N, Zr1 shares edges with 3 Zr, and corners with 9 Zr (Zr–N–Zr 91 to 179°). Through its 6 N, Zr2 shares edges with 12 Zr, and corners with 6 Zr (Zr–N–Zr 179 to 180°). That count leaves out Sn.", "The ZrN in the mixture lies 16 meV per atom below a measured form, which is in space group Fm-3m (COD 1538058).", "No lower state came from starting with parallel or opposed spins."]}, "run_times": {"relaxation_and_ground_state": ["The learned potential PET-MAD, first guess at the structure, which DFT may not use (16 atoms): 15 s on 4 vCPUs (AMD EPYC).", "r²SCAN single point, 9 runs (16 atoms): from 11 s (49 k-points, spin-polarised) to 33 s (242 k-points, spin-polarised, light settings) on 4 vCPUs (AMD EPYC), summing to 3.3 min.", "r²SCAN single point, 3 runs (spin-polarised, light settings): from 9 s (16 atoms, 242 k-points) to 34 s (32 atoms, 144 k-points) on 16 vCPUs (AMD EPYC), summing to 74 s.", "r²SCAN relaxation, 2 runs (16 atoms): 11 s (242 k-points, 6 steps) and 16 s (450 k-points, 4 steps) on 16 vCPUs (AMD EPYC).", "r²SCAN single point with band energies (16 atoms, 288 k-points, bands at 106 k-points): 14 s on 16 vCPUs (AMD EPYC).", "r²SCAN single point with density of states (16 atoms, 162 k-points, 1,296-point k-mesh for the density of states): 10 s on 16 vCPUs (AMD EPYC).", "r²SCAN+SOC single point with density of states (16 atoms, 162 k-points, 1,296-point k-mesh for the density of states): 36 s on 16 vCPUs (AMD EPYC).", "Together these used 57 vCPU-minutes."]}}